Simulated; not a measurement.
{"material": "P6₃/mmc Nb₄AlC₃(0001) on Fm-3m Co₂FeGa(111)", "family": "joints between two conductors", "design": {"substrate": "Co2FeGa", "film": "Nb4AlC3", "fit": 1}, "method": "One abrupt interface between two stoichiometric slabs in vacuum, at 0 K, with the film strained to the substrate. Indices are on the axes of each space group's standard setting. Each crystal was relaxed beforehand in r²SCAN+rVV10 in VASP. The learned potential PET-MAD ranked its faces and endings, and with D3 chose the arrangement, and but for magnetic metals and some other magnets set the film's thinning and inner displacements and each slab's far face, which DFT holds as they are. r²SCAN+rVV10 in our DFT code (PAW, 480 eV, dipole correction) relaxed up to 6 Å on each side of the interface, and the same atoms of each slab alone, for up to three pairs of endings. The values are those of the pair with the highest work of separation less the cost of its two cuts, which is the potential's less what the bare slabs gain in DFT.", "check_against_measurements": {"summary": "The works were compared with published values for 30 pairs. The 6 pairs of solid elements, whose values rest on estimated surface energies, were 0.27 J/m² off (root mean square), but the 24 of a metal on a carbide, nitride or boride, mostly measured as liquid drops and then raised by 28% (the median by which the solid metals' calculated surface energies exceed their liquids' measured surface tensions), were 1.3 J/m² too high on average, and their differences hardly beat predicting none (1.15 against 1.26 J/m²). The work functions of 41 faces, nearly all of elements, were 0.31 eV off, and 0.11 eV too low on average. Works between other compounds, and the distance, are unchecked. About a fifth of the library was added after this comparison: most of its magnets, ordered alloys and semimetals, every crystal of over 24 atoms, and those with Pr, Nd or a noble gas.", "properties": {"work of separation": {"bar": "missed, with an error in a change of 1.18 J/m², against a bar of 0.45 and 1.44 for predicting no change", "least_change_taken_as_resolved": "1.45 J/m²"}, "contact potential": {"bar": "missed, with an error in a change of 0.41 eV, against a bar of 0.30 and 0.82 for predicting no change", "least_change_taken_as_resolved": "0.45 eV"}}}, "warnings": ["r²SCAN often makes a magnetic metal's moments too large, as it may Co₂FeGa's.", "Nothing tests how far the two crystals would react in time, or whether this interface could be grown. Other faces, endings or oxygen contents can give very different values."], "substrate": {"formula": "Co2FeGa", "space_group": "Fm-3m", "lattice_lengths_A": [5.653, 5.653, 5.653], "face": "(111)", "cells_in_the_ending": 1, "outer_planes_before_relaxing": "Co, Fe at 0.8 Å, Co at 1.6 Å, Ga at 2.4 Å", "on_the_relaxed_bare_face": "each element's outermost atom lies at a depth of 0.0 Å for Co, 0.8 Å for Fe and 2.4 Å for Ga", "bare_work_function_eV": 4.18}, "film": {"formula": "Nb4AlC3", "space_group": "P6_3/mmc", "lattice_lengths_A": [3.135, 3.135, 24.262], "face": "(0001)", "cells_in_the_ending": 1, "outer_planes_before_relaxing": "Al, Nb at 2.3 Å", "on_the_relaxed_bare_face": "each element's outermost atom lies at a depth of 0.0 Å for Al, 2.3 Å for Nb and 3.5 Å for C", "note": "The lattice lengths are the unstrained crystal's, and the bare levels the strained film's.", "bare_work_function_eV": 4.31}, "fit": "7 cells of Nb₄AlC₃(0001) on 4 of Co₂FeGa(111), with [41-50] along [10-1], in 55.3 Å² and 120 atoms; the film is strained by −3.6% and −3.6% in the plane and +2.9% along its normal", "values": {"work_of_separation_J_per_m2": 4.65, "shortest_distance_across_A": 2.33, "contact_potential_eV": 0.13}, "standard_errors": {"work_of_separation_J_per_m2": 0.09, "contact_potential_eV": 0.18, "shortest_distance_across_A": 0.02}, "definitions": {"work_of_separation_J_per_m2": "The energy to part the interface into two relaxed slabs, with the film still strained.", "shortest_distance_across_A": "The shortest distance between an atom of the substrate and one of the film.", "contact_potential_eV": "The film's work function less the substrate's, on the bare faces that join.", "standard_errors": "Rough allowances for tied endings, a field in a slab, charge in r²SCAN's bands or a semimetal's gap on the k-mesh. They aren't statistical, and leave out the method's own error."}, "search": ["the learned potential PET-MAD, with D3's dispersion, relaxed 64 placings of 4 pairs of endings, and has a work of separation of 4.97 J/m² for this one", "Co₂FeGa ends, before relaxing and in one cell of its face, in Co, Fe at 0.8 Å, Co at 1.6 Å, Ga at 2.4 Å", "Nb₄AlC₃ ends, before relaxing and in one cell of its face, in Al, Nb at 2.3 Å", "the potential has no spin, and was given Ni in place of Co and Cr in place of Fe", "in the search, magnetic Co₂FeGa kept its bulk's structure throughout"], "other_endings": ["in the same DFT with Nb₄AlC₃ ending in Nb, C at 1.2 Å, Nb at 2.5 Å, which ranks 0.11 J/m² behind: contact potential +0.49 eV and work of separation 4.46 J/m², with a bare work function of 4.67 eV for Nb₄AlC₃ and Nb–Co nearest across (its joined cell's furthest atom, of Co, moved 0.27 Å)", "in the same DFT with Co₂FeGa ending in Ga, Co at 0.8 Å, Fe at 1.6 Å, Co at 2.4 Å and Nb₄AlC₃ ending in Nb, C at 1.2 Å, Nb at 2.5 Å, which ranks 0.73 J/m² behind: contact potential −0.20 eV and work of separation 3.93 J/m², with a bare work function of 4.87 eV for Co₂FeGa, a bare work function of 4.67 eV for Nb₄AlC₃ and Nb–Ga nearest across (its joined cell's furthest atom, of Ga, moved 0.31 Å)", "another pair of endings ties with the first, in this ranking or in the potential's alone, so its values could have come first"], "bonding": "shortest distance across 2.33 Å (Al–Co, the film's atom first); contacts within 1.17 times their covalent radii and 0.7 Å of both atoms' shortest: Al–Co 37.9 per nm² at 2.33–2.60 Å, Al–Fe 18.1 per nm² at 2.35–2.87 Å", "magnetism": ["bulk Co₂FeGa is ferromagnetic, with 1.2 µB on Co and 2.9 µB on Fe and 5.1 µB for each formula unit, which came lowest from 10 collinear starts in VASP's r²SCAN before it was relaxed, by 144 meV for each magnetic atom; longer and non-collinear orders weren't tried, and the real crystal's may differ", "in our DFT code's spheres, which differ from VASP's, its magnetic atoms nearest the interface have 2.8 µB on Fe and 1.1 to 1.4 µB on Co, against 3.0 µB on Fe and 1.9 µB on Co at the bare face; inside the slab they have 3.0 µB on Fe and 1.3 µB on Co", "with spins started as in the bulk, the joined cell has 83.7 µB, and its parts 86.8"], "moments_of_the_structures_atoms_bohr_magnetons": [-0.11, 1.42, 2.91, 1.36, -0.06, 1.31, 2.96, 1.31, -0.06, 1.4, 2.94, 1.42, -0.06, 1.43, 2.81, 1.38, -0.11, 1.42, 2.91, 1.35, -0.06, 1.32, 2.96, 1.32, -0.06, 1.39, 2.94, 1.43, -0.06, 1.43, 2.77, 1.12, -0.11, 1.42, 2.91, 1.35, -0.06, 1.32, 2.96, 1.31, -0.06, 1.39, 2.94, 1.43, -0.06, 1.43, 2.81, 1.12, -0.11, 1.42, 2.91, 1.34, -0.06, 1.3, 2.96, 1.31, -0.06, 1.39, 2.96, 1.39, -0.06, 1.61, 2.81, 1.12, 0.05, -0.0, -0.0, -0.0, 0.0, 0.0, 0.04, -0.03, 0.05, -0.0, -0.0, -0.0, 0.0, 0.0, -0.02, -0.03, 0.05, -0.0, -0.0, -0.0, 0.0, 0.0, -0.01, -0.03, 0.05, -0.0, -0.0, -0.0, 0.0, 0.0, -0.01, -0.03, 0.05, -0.0, -0.0, -0.0, 0.0, 0.01, 0.04, -0.03, 0.05, -0.0, -0.0, -0.0, 0.0, 0.0, 0.04, -0.03, 0.05, -0.0, -0.0, -0.0, 0.0, 0.0, -0.01, -0.03], "structure": {"cell_A": [[7.995, 0.0, 0.0], [-3.997, 6.923, 0.0], [0.0, 0.0, 38.4]], "symbols": "Ga Co Fe Co Ga Co Fe Co Ga Co Fe Co Ga Co Fe Co Ga Co Fe Co Ga Co Fe Co Ga Co Fe Co Ga Co Fe Co Ga Co Fe Co Ga Co Fe Co Ga Co Fe Co Ga Co Fe Co Ga Co Fe Co Ga Co Fe Co Ga Co Fe Co Ga Co Fe Co Nb C Nb C Nb C Nb Al Nb C Nb C Nb C Nb Al Nb C Nb C Nb C Nb Al Nb C Nb C Nb C Nb Al Nb C Nb C Nb C Nb Al Nb C Nb C Nb C Nb Al Nb C Nb C Nb C Nb Al", "substrate_atoms": 64, "positions_from_the_learned_potential_A": [[2.0, 1.15, 7.34], [0.0, 2.31, 8.16], [4.0, 0.0, 8.98], [2.0, 1.15, 9.79], [0.0, 2.31, 10.61], [4.0, 0.0, 11.42], [2.0, 1.15, 12.24], [0.0, 2.31, 13.06], [4.0, 0.0, 13.87], [2.0, 1.15, 14.69], [0.0, 2.31, 15.5], [4.0, 0.0, 16.32], [2.0, 1.15, 17.14], [0.0, 2.31, 17.95], [0.0, 0.0, 18.77], [2.0, 1.15, 19.58], [-0.0, 4.62, 7.34], [-2.0, 5.77, 8.16], [2.0, 3.46, 8.98], [-0.0, 4.62, 9.79], [-2.0, 5.77, 10.61], [2.0, 3.46, 11.42], [0.0, 4.62, 12.24], [-2.0, 5.77, 13.06], [2.0, 3.46, 13.87], [0.0, 4.62, 14.69], [-2.0, 5.77, 15.5], [2.0, 3.46, 16.32], [0.0, 4.62, 17.14], [-2.0, 5.77, 17.95], [-2.0, 3.46, 18.77], [0.0, 4.62, 19.58], [6.0, 1.15, 7.34], [4.0, 2.31, 8.16], [7.99, 0.0, 8.98], [6.0, 1.15, 9.79], [4.0, 2.31, 10.61], [7.99, 0.0, 11.42], [6.0, 1.15, 12.24], [4.0, 2.31, 13.06], [7.99, 0.0, 13.87], [6.0, 1.15, 14.69], [4.0, 2.31, 15.5], [7.99, 0.0, 16.32], [6.0, 1.15, 17.14], [4.0, 2.31, 17.95], [4.0, 0.0, 18.77], [6.0, 1.15, 19.58], [4.0, 4.62, 7.34], [2.0, 5.77, 8.16], [6.0, 3.46, 8.98], [4.0, 4.62, 9.79], [2.0, 5.77, 10.61], [6.0, 3.46, 11.42], [4.0, 4.62, 12.24], [2.0, 5.77, 13.06], [6.0, 3.46, 13.87], [4.0, 4.62, 14.69], [2.0, 5.77, 15.5], [6.0, 3.46, 16.32], [4.0, 4.62, 17.14], [2.0, 5.77, 17.95], [2.0, 3.46, 18.77], [4.0, 4.62, 19.58], [-3.14, 6.77, 31.06], [3.71, 5.45, 29.91], [-2.57, 5.12, 28.5], [-3.14, 6.77, 27.17], [3.73, 5.44, 25.78], [-2.56, 5.1, 24.4], [-3.12, 6.79, 23.25], [3.33, 6.53, 21.05], [2.0, 5.78, 31.06], [0.86, 4.46, 29.91], [2.57, 4.13, 28.5], [2.0, 5.78, 27.17], [0.84, 4.44, 25.78], [2.57, 4.12, 24.5], [2.0, 5.78, 23.3], [1.98, 4.24, 21.05], [4.28, 3.8, 31.06], [3.14, 2.48, 29.91], [4.85, 2.15, 28.5], [4.28, 3.8, 27.17], [3.15, 2.49, 25.79], [4.86, 2.17, 24.41], [4.23, 3.8, 23.13], [3.82, 2.24, 20.56], [-0.86, 4.79, 31.06], [-2.0, 3.47, 29.91], [-0.29, 3.14, 28.5], [-0.86, 4.79, 27.17], [-2.0, 3.47, 25.75], [-0.31, 3.14, 24.41], [-0.84, 4.83, 23.14], [-2.0, 3.47, 21.1], [1.42, 2.81, 31.06], [0.28, 1.49, 29.91], [1.99, 1.16, 28.5], [1.43, 2.81, 27.17], [0.27, 1.5, 25.8], [2.0, 1.16, 24.51], [1.43, 2.78, 23.26], [0.15, 2.19, 20.56], [3.71, 0.83, 31.06], [-1.43, 6.44, 29.91], [0.28, 6.11, 28.5], [3.71, 0.83, 27.17], [-1.43, 6.42, 25.79], [0.27, 6.11, 24.5], [3.68, 0.84, 23.26], [-1.97, 5.96, 20.56], [6.56, 1.82, 31.06], [5.42, 0.5, 29.91], [7.13, 0.17, 28.5], [6.57, 1.82, 27.17], [5.42, 0.52, 25.79], [7.14, 0.19, 24.5], [6.59, 1.78, 23.13], [0.67, 6.55, 21.05]], "relaxed_positions_A": [[2.0, 1.15, 7.34], [0.0, 2.31, 8.16], [4.0, 0.0, 8.98], [2.0, 1.15, 9.79], [0.0, 2.31, 10.61], [4.0, 0.0, 11.42], [2.0, 1.15, 12.24], [0.0, 2.31, 13.06], [4.0, 0.0, 13.87], [1.99, 1.16, 14.69], [-0.0, 2.31, 15.5], [3.99, 0.0, 16.33], [1.99, 1.16, 17.14], [-0.01, 2.31, 17.98], [0.04, 0.03, 18.7], [1.98, 1.16, 19.64], [0.0, 4.62, 7.34], [-2.0, 5.77, 8.16], [2.0, 3.46, 8.98], [0.0, 4.62, 9.79], [-2.0, 5.77, 10.61], [2.0, 3.46, 11.42], [0.0, 4.62, 12.24], [-2.0, 5.77, 13.06], [2.0, 3.46, 13.87], [-0.0, 4.62, 14.71], [-2.0, 5.78, 15.5], [1.99, 3.47, 16.33], [0.01, 4.63, 17.16], [-2.01, 5.78, 17.98], [-2.01, 3.47, 18.61], [-0.1, 4.6, 19.62], [6.0, 1.15, 7.34], [4.0, 2.31, 8.16], [7.99, 0.0, 8.98], [6.0, 1.15, 9.79], [4.0, 2.31, 10.61], [7.99, 0.0, 11.42], [6.0, 1.15, 12.24], [4.0, 2.31, 13.06], [7.99, 0.0, 13.87], [5.99, 1.15, 14.71], [3.99, 2.31, 15.5], [7.98, 0.0, 16.33], [5.99, 1.14, 17.16], [3.98, 2.31, 17.99], [3.94, 0.04, 18.7], [6.0, 1.25, 19.61], [4.0, 4.62, 7.34], [2.0, 5.77, 8.16], [6.0, 3.46, 8.98], [4.0, 4.62, 9.79], [2.0, 5.77, 10.61], [6.0, 3.46, 11.42], [4.0, 4.62, 12.24], [2.0, 5.77, 13.06], [6.0, 3.46, 13.87], [3.99, 4.62, 14.71], [1.99, 5.77, 15.54], [5.99, 3.47, 16.29], [3.97, 4.63, 17.16], [1.99, 5.78, 18.21], [1.97, 3.41, 18.71], [4.05, 4.56, 19.61], [-3.15, 6.78, 30.92], [3.7, 5.46, 29.78], [-2.58, 5.13, 28.37], [-3.15, 6.78, 27.03], [3.71, 5.46, 25.67], [-2.56, 5.12, 24.3], [-3.12, 6.81, 23.14], [3.29, 6.55, 20.93], [1.99, 5.79, 30.92], [0.85, 4.47, 29.78], [2.56, 4.14, 28.37], [1.99, 5.79, 27.03], [0.84, 4.47, 25.67], [2.56, 4.12, 24.37], [1.99, 5.79, 23.21], [1.99, 4.27, 20.93], [4.27, 3.81, 30.92], [3.13, 2.49, 29.78], [4.84, 2.16, 28.37], [4.28, 3.81, 27.03], [3.13, 2.5, 25.67], [4.84, 2.18, 24.3], [4.24, 3.84, 23.05], [3.84, 2.25, 20.53], [-0.87, 4.8, 30.92], [-2.01, 3.48, 29.78], [-0.3, 3.15, 28.37], [-0.86, 4.8, 27.03], [-2.01, 3.48, 25.63], [-0.31, 3.14, 24.3], [-0.83, 4.81, 23.05], [-2.01, 3.47, 20.97], [1.42, 2.82, 30.92], [0.28, 1.5, 29.78], [1.99, 1.18, 28.37], [1.42, 2.82, 27.03], [0.27, 1.51, 25.67], [1.99, 1.17, 24.37], [1.42, 2.78, 23.14], [0.12, 2.24, 20.53], [3.7, 0.84, 30.92], [-1.44, 6.45, 29.78], [0.28, 6.12, 28.37], [3.7, 0.84, 27.03], [-1.44, 6.44, 25.67], [0.26, 6.13, 24.37], [3.67, 0.86, 23.15], [-2.01, 5.93, 20.53], [6.56, 1.83, 30.92], [5.42, 0.51, 29.78], [7.13, 0.19, 28.37], [6.56, 1.83, 27.03], [5.41, 0.53, 25.67], [7.15, 0.19, 24.37], [6.55, 1.79, 23.05], [0.67, 6.53, 20.93]], "largest_force_eV_per_A": 0.06}, "run_times": ["structure search with the learned potential PET-MAD and D3 (120 atoms): 133 s on 16 vCPUs (AMD EPYC).", "r²SCAN+rVV10 relaxation of a slab in our DFT code, 2 runs (120 atoms): 2,015 to 3,807 s each on 16 vCPUs (AMD EPYC, Intel Xeon).", "r²SCAN+rVV10 single point of a slab in our DFT code, 3 runs (120 atoms): 284 to 511 s each on 60 vCPUs (AMD EPYC).", "r²SCAN+rVV10 relaxation of a slab in our DFT code, 6 runs (56 to 120 atoms): 23 to 2,858 s each on 16 vCPUs (AMD EPYC).", "r²SCAN+rVV10 single point of a slab in our DFT code, 4 runs (56 to 64 atoms): 11 to 111 s each on 16 vCPUs (AMD EPYC)."]}